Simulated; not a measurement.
{"formula": "FeCo4Ge", "space_group": "C2/m", "property": "Bader charges", "method": {"name": "r²SCAN, with Bader's analysis of the density", "program": "our DFT code", "known_error": "In our tests on over 100 crystals, our DFT code's and VASP's mean charges of an element differed by 0.01 e in the median, and by about 0.3 e at most, in perchlorates, where our DFT code's match a calculation with all the electrons."}, "notes": ["A Bader charge is not an oxidation state: in a salt it's usually smaller, and in an alloy it also counts how the atoms share the space.", "Our own script averages the atoms' charges, and gives any maximum of the density on a bond between two like atoms of a non-metal or metalloid to those atoms.", "Electrons between the atoms, as in an electride, count as an atom's unless the density has a maximum there.", "The remaining notes are on the crystal's structure and ground state.", "r²SCAN puts the magnetic metals Cr, Fe and Co too low in energy beside many of their compounds, so one that has been made can seem unstable, most of all where that element is among its competing phases.", "r²SCAN can give a metal moments that are too large, or that the real one lacks, and can choose the wrong order."], "caution": "The crystal's structure or ground state is in some doubt; see the notes after the results.", "structure": {"cell": {"a": 8.923, "b": 2.91, "c": 5.577, "beta": 107.99}, "sites": [["Fe", "2a", 0, 0, 0], ["Co", "4i", 0.3319, 0, 0.1611], ["Co", "4i", 0.334, 0, 0.6694], ["Ge", "2c", 0, 0, 0.5]], "relaxed_in": "r²SCAN", "starting_structure": "a calculated one from the Alexandria database"}, "values": {"mean_charges_e": {"Fe": 0.34, "Co": -0.06, "Ge": -0.09}, "mean_basin_volumes_Å3": {"Fe": 10.6, "Co": 11.2, "Ge": 13.3}}, "ground_state": {"method": "r²SCAN", "program": "our DFT code", "energy_above_hull_meV_per_atom": 89, "magnetic_order": "ferromagnetic"}, "notes_on_the_results": {"notes": ["The remaining notes are on the crystal's structure and ground state.", "The crystal's relaxation moved far from the starting structure."]}, "run_times": {"this_property": ["Our DFT code, r²SCAN single point with Bader charges (6 atoms, 1,600 k-points, spin-polarised): 56 s on 16 vCPUs (AMD EPYC)."]}}